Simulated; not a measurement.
{"formula": "BaFe2Nb2(PO4)6", "space_group": "R3", "property": "effective masses", "method": {"name": "r²SCAN+U without spin–orbit coupling or phonons, as the bare bands' conductivity masses, averaged over each edge's carriers at 300 K", "program": "The DFT code and BoltzTraP2 26.3.1"}, "notes": ["A carrier's mass is the harmonic mean over directions.", "The distance to the next band is the least at one k-point, among the states within 0.1 eV of the edge.", "A density-of-states mass is that of one band with both spins which would hold as many carriers.", "The moments are held in their order, which a real crystal may have lost at 300 K. Another order, even of nearly the same energy, can halve or double a heavy mass.", "Values are capped at 50 mₑ. A heavier mass is only rough, and the interpolation's noise can make it far too light.", "These masses can depend strongly on the U, and with the same U two codes differed by a quarter in one of our tests. Real carriers in such a crystal may hop as small polarons, which are left out.", "Coordinates of k are in the reciprocal axes of the conventional cell.", "The remaining notes are on the crystal's structure and ground state.", "In our tests on oxides, the gap in r²SCAN with a U missed measured ones by 0.5 eV on average, and was about as often too wide as too narrow.", "r²SCAN+U can choose the wrong magnetic order, or give one to a crystal that really has none."], "caution": "Some of these results are doubtful; see the notes after them.", "values": {"electron_mass_mₑ": 37, "electron_masses_by_direction_mₑ": {"in the ab plane": "over 50", "along c": 22}, "electron_density_of_states_mass_mₑ": 15, "effective_density_of_conduction_states_at_300_K_per_cm3": 1.5e+21, "conduction_bottom_at": "zone-boundary point k = (0, 0, 1.5)", "distance_to_the_next_conduction_band_of_its_spin_eV": 0.01, "distance_to_the_conduction_bottom_of_the_other_spin_eV": 0.0, "hole_mass_mₑ": 14, "hole_masses_by_direction_mₑ": {"in the ab plane": 15, "along c": 13}, "hole_density_of_states_mass_mₑ": 8.8, "effective_density_of_valence_states_at_300_K_per_cm3": 6.6e+20, "valence_top_at": "zone-boundary point k = (0, 0.5, 1)", "distance_to_the_next_valence_band_of_its_spin_eV": 0.01, "distance_to_the_valence_top_of_the_other_spin_eV": 0.09}, "structure": {"cell": {"a": 8.392, "c": 23.527}, "sites": [["Ba", "3a", 0, 0, -0.0006], ["Fe", "3a", 0, 0, 0.1477], ["Fe", "3a", 0, 0, 0.6463], ["Nb", "3a", 0, 0, 0.3474], ["Nb", "3a", 0, 0, 0.8472], ["P", "9b", 0.0068, 0.2898, 0.7444], ["P", "9b", 0.0068, 0.721, 0.2462], ["O", "9b", -0.0014, 0.8151, 0.9012], ["O", "9b", 0.0684, 0.2184, 0.3933], ["O", "9b", 0.0314, 0.8255, 0.1922], ["O", "9b", 0.0841, 0.2271, 0.6969], ["O", "9b", 0.1807, 0.73, 0.2657], ["O", "9b", 0.136, 0.4913, 0.7573], ["O", "9b", 0.1587, 0.4658, 0.4662], ["O", "9b", 0.1914, 0.7422, 0.9626]], "relaxed_in": "r²SCAN+U (U = 2.5 eV on Fe)", "starting_structure": "a calculated one from the Materials Project"}, "ground_state": {"method": "r²SCAN+U", "program": "dft", "energy_above_hull_meV_per_atom": 17, "magnetic_order": "ferrimagnetic"}, "notes_on_the_results": {"notes": ["The conduction band comes within 0.02 eV of its bottom at the zone-boundary point k = (0, 0.5, 1) too.", "Electrons, whose edge lies at the zone-boundary point k = (0, 0, 1.5): 59 mₑ in the ab plane and 21.5 along c, with a harmonic mean of 37.2. Their band comes within 0.02 eV of that edge at the zone-boundary point k = (0, 0.5, 1), where the gap counts as direct. Their density-of-states mass, that of one band with both spins which would hold as many carriers as all their valleys do, is 15.3 mₑ. At the edge's own wavevector, the next band of its spin lies 0.09 eV higher. Among the states within 0.1 eV of the edge, that vertical distance falls to about 0.01 eV. The other spin's edge lies at about the same level.", "The remaining notes are on the crystal's structure and ground state.", "The crystal lies 17 meV per atom above another structure of this formula, one from the Materials Project in space group P2_1/c.", "Its opposed Fe moments are equal, as in an antiferromagnet, and it counts as ferrimagnetic only because no symmetry relates their sites."], "on_the_method": {"known_error": "We have no test on magnets or on bands as narrow as its electrons' and holes', whose masses depend strongly on the functional and the U, and whose real carriers often hop as small polarons."}}, "run_times": {"this_property": ["r²SCAN+U single point with band energies, 5 runs (35 atoms, 98 k-points, spin-polarised): from 40 s (bands at 6 k-points) to 6.4 min (bands at 320 k-points) on 16 vCPUs (AMD EPYC), summing to 17 min.", "BoltzTraP2, band interpolation and Boltzmann transport (35 atoms, 28 bands, 141 irreducible k-points): 8 s on 4 vCPUs (AMD EPYC).", "Together these used 4.6 vCPU-hours."]}}